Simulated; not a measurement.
{"formula": "MnAsSe4", "space_group": "C2/m", "property": "relaxed structure and formation energy", "method": {"name": "r²SCAN+rVV10", "program": "dft", "known_error": "On layered crystals in our tests, it missed measured formation enthalpies by 0.08 eV per atom and volumes by 1.9% on average. Its competing phases and elements may have used any of our builds. Put on one zero, their energies agreed within 0.13 meV per atom in nine of ten, but about one magnetic run in fifty ended in another state."}, "notes": ["A learned potential took the relaxation's first steps, and DFT finished it. No distortion of lower symmetry was looked for, except any that an order of spins or orbitals brings, so the crystal may be unstable against one.", "The hull is built from a list of measured and predicted phases of these elements, in the same method. Most of those were relaxed by a learned potential and then loosely by DFT, which in a few left the potential's cell as it was.", "In our tests the cohesive energies of 22 transition metals missed by 0.4 eV per atom on average, and a compound carries its elements' errors in proportion.", "The states at the Fermi level are averaged over about 0.1 eV.", "A label such as Se1 counts that element's sites, in the structure's order.", "The formation energy is relative to antiferromagnetic δ-Mn (lower in r²SCAN+rVV10 than its usual form), grey As and trigonal Se.", "Our list of phases has no other structure of this formula, so none was compared.", "Without a U, r²SCAN+rVV10 can turn an insulating sulfide or selenide with moments into a metal, as r²SCAN did GaV₄S₈ in our tests, though most such metals had no gap in HSE06 either.", "r²SCAN+rVV10 can give a metal moments that are too large, or that the real one lacks, and can choose the wrong order."], "values": {"formation_energy_eV_per_atom": -0.353, "energy_above_hull_meV_per_atom": 46, "cohesive_energy_eV_per_atom": 3.24, "band_gap_eV": 0.0, "states_at_fermi_level_per_eV_per_atom": 0.25, "unenhanced_sommerfeld_coefficient_mJ_per_K2_per_mol_of_atoms": 0.58, "density_g_per_cm3": 5.55, "volume_Å3_per_atom": 22.23, "magnetic_order": "ferromagnetic", "kind_of_order_is_decided_in_this_method": true, "net_moment_μB_per_formula_unit": 2.41, "dimensions_of_bonding": 2, "is_polar": false, "nearest_neighbours_Å": {"Mn–Se": 2.46, "As–Se": 2.58}, "neighbours": {"Mn": "6 Se (2 at 2.46 and 4 at 2.48 Å) [MnSe₆ octahedron]", "As": "6 Se (2 at 2.58 and 4 at 2.60 Å) [AsSe₆ octahedron, angles 86 to 94°]", "Se1": "1 Mn at 2.46 Å and 2 As at 2.60 Å", "Se2": "2 Mn at 2.48 Å and 1 As at 2.58 Å"}, "shortest_distances_of_other_pairs_Å": {"Mn–Mn": 3.58}, "lowest_mixture_of_other_formulas": [{"formula": "MnSe2", "space_group": "P-3m1", "share_of_atoms": 0.5, "formation_energy_eV_per_atom": -0.685, "structure_is_by_analogy": true}, {"formula": "As2Se3", "space_group": "P2_1/c", "share_of_atoms": 0.417, "formation_energy_eV_per_atom": -0.137, "structure_is_from": "the Materials Project"}, {"formula": "Se", "share_of_atoms": 0.083}], "energy_above_that_mixture_meV_per_atom": 46}, "structure": {"cell": {"a": 12.025, "b": 3.58, "c": 6.277, "beta": 99.12}, "sites": [["Mn", "2a", 0, 0, 0], ["As", "2d", 0, 0.5, 0.5], ["Se", "4i", 0.124, 0, 0.3515], ["Se", "4i", 0.3813, 0, 0.1194]], "relaxed_in": "r²SCAN+rVV10", "before_relaxation": {"source": "a calculated one from the Alexandria database", "space_group": "C2/m", "cell": {"a": 13.192, "b": 3.594, "c": 6.334, "beta": 98.33}, "sites": [["Mn", "2a", 0, 0, 0], ["As", "2d", 0, 0.5, 0.5], ["Se", "4i", 0.1127, 0, 0.3437], ["Se", "4i", 0.3923, 0, 0.1224]]}}, "notes_on_the_results": {"notes": ["Through its 6 Se, Mn shares edges with 2 Mn and 4 As. Through its 6 Se, As shares edges with 4 Mn and 2 As.", "The strongest bonds, judged by their lengths, form layers, and the shortest contact between those is Se–Se at 3.62 Å.", "The MnSe₂ in the mixture lies 50 meV per atom below a measured form, which is in space group Pa-3 (COD 1010097).", "Its electrons could fill whole bands, but these overlap the next by at least 1.18 eV."]}, "run_times": {"relaxation_and_ground_state": ["The learned potential PET-OMat, first guess at the structure, which DFT may not use (6 atoms): 13 s on 4 vCPUs (AMD EPYC).", "r²SCAN+rVV10 single point, 2 runs (6 atoms, spin-polarised): 10 s (80 k-points) and 18 s (240 k-points, light settings) on 4 vCPUs (AMD EPYC).", "r²SCAN+rVV10 single point, 17 runs (spin-polarised, light settings): from 7 s (6 atoms, 288 k-points) to 25 s (24 atoms, 72 k-points) on 16 vCPUs (AMD EPYC), summing to 2.9 min.", "r²SCAN+rVV10 relaxation, 4 runs (spin-polarised): from 18 s (6 atoms, 324 k-points, 5 steps) to 36 s (12 atoms, 378 k-points, 4 steps) on 16 vCPUs (AMD EPYC), summing to 1.9 min.", "r²SCAN+rVV10 single point with band energies (6 atoms, 756 k-points, bands at 477 k-points, spin-polarised): 57 s on 16 vCPUs (Intel Xeon).", "Together these used 94 vCPU-minutes."]}}